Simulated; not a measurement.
{"formula": "ScAu4Zn3", "space_group": "P4/mmm", "property": "orbital make-up of the electronic states", "method": {"name": "r²SCAN, with Löwdin's projections of the states", "program": "our DFT code", "known_error": "In our tests on 61 crystals, our DFT code and VASP agreed within 0.05 eV on a centre and 1 point on a share nine times in ten, but another choice of orbitals often changes a share by 10 to 60% of itself, and typically moves a centre by 0.1 eV, or by 0.3 for an early metal's d and 0.7 for a metal's p."}, "notes": ["Our DFT code projects the states on free atoms' orbitals, made orthogonal by Löwdin's method, and our own script averages over energy, so counts and shares are approximate.", "A shell's centre is the mean energy of the middle 80% of its filled states, over all its element's atoms, and its marks are the means around their 10% and 90% points. Its count includes its share of the bonds, so a formally empty shell has one too.", "In our tests against measurement (in arXiv:1505.05245 and arXiv:2007.11150), r²SCAN put the d states of Zn and Cd 1.6 to 3.2 eV too high.", "Energies are from the Fermi level, and states are counted down to −12 eV, or −17 for Sc 3d and Zn 3d. A shell may have gaps between its marks, so its centre is a mean and needn't be a level. Weight in a distant band can pull a mark far out, and the centre too.", "Densities of states are of both spins, and are converged to about 5%, except beside narrow peaks and in dips. Those at the Fermi level are averaged over about 0.1 eV, so beside a steep edge they take in its tail.", "The d shell of Sc is wide enough to take in part of the neighbours' states, so its weight in the filled states and at the Fermi level can be too high.", "These states are calculated without spin–orbit coupling, which would split Au 5d."], "caution": "Some of these results are doubtful; see the notes after them.", "values": {"filled_shells": {"Sc 3d": {"electrons_per_atom": 2.0, "centre_eV": -2.79, "lower_mark_eV": -6.5, "upper_mark_eV": -0.3}, "Au 5d": {"electrons_per_atom": 9.7, "centre_eV": -5.1, "lower_mark_eV": -6.8, "upper_mark_eV": -3.8}, "Zn 3d": {"electrons_per_atom": 10.0, "centre_eV": -7.79, "lower_mark_eV": -8.2, "upper_mark_eV": -6.8}}, "states_at_the_fermi_level_per_eV_per_atom": 0.33, "mean_states_per_eV_per_atom_in_ranges_from_the_fermi_level": {"−1.5 to 0 eV": 0.33, "−0.3 to 0 eV": 0.32, "0 to 0.3 eV": 0.34, "0 to 1.5 eV": 0.37}, "shares_at_the_fermi_level_percent": {"Sc 3d": 32, "Au 5d": 11, "Zn 3d": 1, "the rest": 56}, "states_at_the_fermi_level_per_eV_per_atom_of_its_element": {"Sc 3d": 0.85, "Au 5d": 0.071, "Zn 3d": 0.005}}, "structure": {"cell": {"a": 4.507, "c": 6.528}, "sites": [["Sc", "1a", 0, 0, 0], ["Au", "4i", 0, 0.5, 0.2621], ["Zn", "1b", 0, 0, 0.5], ["Zn", "1c", 0.5, 0.5, 0], ["Zn", "1d", 0.5, 0.5, 0.5]], "relaxed_in": "r²SCAN", "starting_structure": "a calculated one from the Alexandria database"}, "ground_state": {"method": "r²SCAN", "program": "our DFT code", "energy_above_hull_meV_per_atom": 50, "magnetic_order": "none"}, "notes_on_the_results": {"notes": ["Within 1.5 eV of the Fermi level the density of states, per eV and atom and averaged over about 0.1 eV, is highest (0.46) at +1.10 eV. Within 1.5 eV of the Fermi level it is lowest (0.23) at the upper end of that range.", "The rest of the states lies in shells that aren't named, such as most elements' outer s, or in no orbital, as between the atoms. At the Fermi level it is so large that the named shells are a poor description. Most metals' empty p shells aren't projected on, so their neighbours' counts and shares take in part of that weight."]}, "run_times": {"this_property": ["Our DFT code, r²SCAN single point with density of states (8 atoms, 384 k-points, 2,250-point k-mesh for the density of states): 13 s on 16 vCPUs (AMD EPYC)."]}}